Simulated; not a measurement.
{"formula": "NaHgF4", "space_group": "C2/m", "property": "magnetic ground state among collinear orders", "method": {"name": "r²SCAN", "program": "dft", "known_error": "On insulators without a U in our tests, it told rightly whether a magnet has a net moment or is an antiferromagnet in 124 of 135, missed measured ordered moments by 0.4 μB on average, and gave an order to 9 of 22 that really have none. Its competing phases and elements may have used any of our builds. Put on one zero, their energies agreed within 0.13 meV per atom in nine of ten, but about one magnetic run in fifty ended in another state."}, "notes": ["The moments are spins alone, and a site's is that within a sphere whose radius is about 0.4 of its atom's shortest bond.", "A label such as F1 counts that element's sites, in the structure's order.", "The values with spin–orbit coupling rest on a further run, with no atom moved and the spins started along c. All the others leave it out."], "caution": "Some of these results are doubtful; see the notes after them.", "values": {"magnetic_order": "antiferromagnetic", "kind_of_order_is_decided_in_this_method": false, "net_moment_μB_per_formula_unit": 0.0, "site_moments_μB": {"Hg": [0.33, -0.33], "F1": [0.16, -0.16], "F2": [0.17, -0.17]}, "with_spin_orbit": {"sizes_of_spin_moments_μB": {"Hg": 0.32, "F": 0.16}}, "without_it_on_the_same_k_points": {"sizes_of_spin_moments_μB": {"Hg": 0.33, "F": 0.17}}, "list_of_orders": [{"order": "the ground state's order (spins opposed in none of the Hg–Hg pairs at 3.93 Å, all at 6.29 Å and half at 6.46 Å)", "energy_meV_per_magnetic_atom": -0.8}, {"order": "spins opposed in half of the Hg–Hg pairs at 3.93 Å, half at 6.29 Å and all at 6.46 Å", "energy_meV_per_magnetic_atom": -0.2}, {"order": "parallel spins", "energy_meV_per_magnetic_atom": 0}, {"order": "spins opposed in half of the Hg–Hg pairs at 3.93 Å, half at 6.29 Å and half at 6.46 Å", "energy_meV_per_magnetic_atom": 0.1}, {"order": "spins opposed in all of the Hg–Hg pairs at 3.93 Å, none at 6.29 Å and half at 6.46 Å", "energy_meV_per_magnetic_atom": 1.0}]}, "structure": {"cell": {"a": 6.463, "b": 4.462, "c": 6.455, "beta": 114.85}, "sites": [["Na", "2a", 0, 0, 0], ["Hg", "2d", 0, 0.5, 0.5], ["F", "4i", 0.1464, 0, 0.3955], ["F", "4i", 0.4005, 0, 0.1509]], "relaxed_in": "r²SCAN", "starting_structure": "a calculated one from the Alexandria database"}, "ground_state": {"method": "r²SCAN", "program": "dft", "energy_above_hull_meV_per_atom": 34}, "notes_on_the_results": {"notes": ["By their coarse meshes of k-points, the list's energies can be several meV off.", "The crystal lies 34 meV per atom above another structure of this formula, one built by analogy with a form of RbHgF₄, in space group I4/mcm.", "The magnetic order is undecided, since the lowest states are too close to rank with confidence. One of them has a net moment of 1.0 μB per formula unit, and the values are for another. Spins are parallel out to 4.46 Å, and opposed in all of the Hg–Hg pairs at 6.29 Å and in half at 6.46 Å. The spins form alternating (001) layers, 5.9 Å apart.", "This is the lowest state found from eight collinear starts. The list's distances and energies, per Hg, are from rougher runs with fewer k-points, on the structure relaxed from parallel spins. With the full k-points, and relaxed only where that promised a gain, this state lies 0.8 meV per Hg below parallel spins. Relaxing this order promised next to no gain, so its structure is the one to which the parallel start relaxed. The gap depends on the order: in r²SCAN and on the same k-points, another state, with a net moment of 1.0 μB per formula unit, has a gap that is 0.12 eV narrower. The list leaves out further states, from +2.8 up.", "At its size, the gap in r²SCAN is typically 20 to 40% too narrow, by our tests, and can be under half the real one."]}}